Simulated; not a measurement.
{"formula": "MnZrNbO6", "space_group": "P4_2nm", "property": "electric field gradients and quadrupole couplings", "method": {"name": "r²SCAN+U (U = 1.7 eV on Mn)", "program": "dft", "known_error": "In our tests on 74 crystals, none a known magnet or with a U, 83 quadrupole couplings lay typically 10% from the measured ones, but small ones can be far off, and in four salts with nearly degenerate d orbitals Fe's Mössbauer splittings were mostly 1.6 to 3 times too large."}, "notes": ["The gradients are for atoms at rest. Vzz is the tensor's principal value of largest size. A coupling is the size of eQVzz/h, for the isotope's tabulated quadrupole moment Q (Stone, IAEA, INDC(NDS)-0833, 2021). A site's number counts its element's sites in the structure's order.", "The gradients are those of the magnetic state, whose order, uneven filling of the orbitals or slight distortion can give a site a gradient or an asymmetry that the structure's symmetry forbids. Where it makes a site's atoms differ, the largest is given. An NQR line leaves out the hyperfine field of that order, which would split it.", "The remaining notes are on the crystal's structure and ground state.", "In our tests on oxides, the gap in r²SCAN with a U missed measured ones by 0.5 eV on average, and was about as often too wide as too narrow.", "r²SCAN+U can choose the wrong magnetic order, or give one to a crystal that really has none."], "caution": "The crystal's structure or ground state is in some doubt; see the notes after the results.", "structure": {"cell": {"a": 4.797, "c": 9.214}, "sites": [["Mn", "2a", 0, 0, 0], ["Zr", "2a", 0, 0, 0.3322], ["Nb", "2a", 0, 0, 0.6651], ["O", "4c", 0.1869, 0.1869, 0.8386], ["O", "4c", 0.1896, 0.1896, 0.5119], ["O", "4c", 0.1986, 0.1986, 0.1613]], "relaxed_in": "r²SCAN+U (U = 1.7 eV on Mn)", "starting_structure": "a calculated one from the Alexandria database"}, "values": {"sites": {"Mn": {"Vzz_1e21_V_per_m2": -8.13, "asymmetry": 0.3, "isotope": "55Mn", "quadrupole_coupling_size_MHz": 64.9, "highest_NQR_line_MHz": 19.1}, "Zr": {"Vzz_1e21_V_per_m2": -7.63, "asymmetry": 0.25, "isotope": "91Zr", "quadrupole_coupling_size_MHz": 32.5, "highest_NQR_line_MHz": 9.63}, "Nb": {"Vzz_1e21_V_per_m2": -10.3, "asymmetry": 0.51, "Vzz_axis": "along c", "isotope": "93Nb", "quadrupole_coupling_size_MHz": 79.6, "highest_NQR_line_MHz": 13.0}, "O1": {"Vzz_1e21_V_per_m2": 4.81, "asymmetry": 0.25, "isotope": "17O", "quadrupole_coupling_size_MHz": 2.98, "highest_NQR_line_MHz": 0.882}, "O2": {"Vzz_1e21_V_per_m2": 2.08, "asymmetry": 0.52, "isotope": "17O", "quadrupole_coupling_size_MHz": 1.29, "highest_NQR_line_MHz": 0.369}, "O3": {"Vzz_1e21_V_per_m2": 5.54, "asymmetry": 0.38, "isotope": "17O", "quadrupole_coupling_size_MHz": 3.43, "highest_NQR_line_MHz": 1.0}}}, "ground_state": {"method": "r²SCAN+U", "program": "dft", "energy_above_hull_meV_per_atom": 55, "magnetic_order": "antiferromagnetic"}, "notes_on_the_results": {"notes": ["By Löwdin's projections, Nb's d orbitals hold 3.00 electrons, and dxy + dx²−y² − (dxz + dyz)/2 − dz² is −0.04, with z along the axis of Vzz. These counts move charge from anions to cations, so they compare only between sites with like neighbours, and to about 0.03 electron. A positive imbalance makes Vzz more positive, but uneven p orbitals, which aren't counted, often outweigh it.", "The remaining notes are on the crystal's structure and ground state.", "The electrons with a U may settle in several states, and this is the lowest that a search found in this cell."]}, "run_times": {"this_property": ["r²SCAN+U single point with electric field gradients (36 atoms, 96 k-points, spin-polarised): 59 s on 16 vCPUs (AMD EPYC).", "r²SCAN+U single point (36 atoms, 96 k-points, spin-polarised): 66 s on 16 vCPUs (AMD EPYC).", "Together these used 33 vCPU-minutes."]}}